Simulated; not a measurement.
{"formula": "Ir4AgB3", "space_group": "Pmmm", "property": "orbital make-up of the electronic states", "method": {"name": "r²SCAN, with Löwdin's projections of the states", "program": "our DFT code", "known_error": "In our tests on 61 crystals, our DFT code and VASP agreed within 0.05 eV on a centre and 1 point on a share nine times in ten, but another choice of orbitals often changes a share by 10 to 60% of itself, and typically moves a centre by 0.1 eV, or by 0.3 for an early metal's d and 0.7 for a metal's p."}, "notes": ["Our DFT code projects the states on free atoms' orbitals, made orthogonal by Löwdin's method, and our own script averages over energy, so counts and shares are approximate.", "A shell's centre is the mean energy of the middle 80% of its filled states, over all its element's atoms, and its marks are the means around their 10% and 90% points. Its count includes its share of the bonds, so a formally empty shell has one too.", "Energies are from the Fermi level, and states are counted down to −12 eV, or −17 for B 2p. A shell may have gaps between its marks, so its centre is a mean and needn't be a level. Weight in a distant band can pull a mark far out, and the centre too.", "Densities of states are of both spins, and are converged to about 5%, except beside narrow peaks and in dips. Those at the Fermi level are averaged over about 0.1 eV, so beside a steep edge they take in its tail.", "The rest of the states lies in shells that aren't named, such as most elements' outer s, or in no orbital, as between the atoms. Most metals' empty p shells aren't projected on, so their neighbours' counts and shares take in part of that weight.", "These states are calculated without spin–orbit coupling, which would split Ir 5d."], "values": {"filled_shells": {"Ir 5d": {"electrons_per_atom": 7.9, "centre_eV": -3.71, "lower_mark_eV": -7.4, "upper_mark_eV": -0.9}, "Ag 4d": {"electrons_per_atom": 9.8, "centre_eV": -4.41, "lower_mark_eV": -5.8, "upper_mark_eV": -2.5}, "B 2p": {"electrons_per_atom": 2.5, "centre_eV": -5.26, "lower_mark_eV": -8.6, "upper_mark_eV": -1.9}}, "states_at_the_fermi_level_per_eV_per_atom": 0.33, "mean_states_per_eV_per_atom_in_ranges_from_the_fermi_level": {"−1.5 to 0 eV": 0.62, "−0.3 to 0 eV": 0.35, "0 to 0.3 eV": 0.29, "0 to 1.5 eV": 0.25}, "shares_at_the_fermi_level_percent": {"Ir 5d": 74, "B 2p": 12, "Ag 4d": 4, "the rest": 11}, "states_at_the_fermi_level_per_eV_per_atom_of_its_element": {"Ir 5d": 0.48, "Ag 4d": 0.093, "B 2p": 0.1}}, "structure": {"cell": {"a": 2.805, "b": 2.831, "c": 24.072}, "sites": [["Ir", "2q", 0, 0, 0.3049], ["Ir", "2r", 0, 0.5, 0.4096], ["Ir", "2s", 0.5, 0, 0.1983], ["Ir", "2t", 0.5, 0.5, 0.091], ["Ag", "1a", 0, 0, 0], ["Ag", "1d", 0.5, 0, 0.5], ["B", "2q", 0, 0, 0.1251], ["B", "2r", 0, 0.5, 0.2399], ["B", "2s", 0.5, 0, 0.3732]], "relaxed_in": "r²SCAN", "starting_structure": "a calculated one, made by putting other elements into a structure from the Materials Project or the Crystallography Open Database and relaxing it with the learned potential PET-OMat"}, "ground_state": {"method": "r²SCAN", "program": "our DFT code", "energy_above_hull_meV_per_atom": 30, "magnetic_order": "none"}, "notes_on_the_results": {"notes": ["Within 1.5 eV of the Fermi level the density of states, per eV and atom and averaged over about 0.1 eV, is highest (0.80) at −1.40 eV. Within 1.5 eV of the Fermi level it is lowest (0.21) at +1.05 eV."]}, "run_times": {"this_property": ["Our DFT code, r²SCAN single point with density of states (16 atoms, 507 k-points, 1,587-point k-mesh for the density of states): 56 s on 16 vCPUs (AMD EPYC)."]}}